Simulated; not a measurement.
{"formula": "Y6AuSb2", "space_group": "P-62m", "property": "magnetic moments under pressure", "method": {"name": "r²SCAN+rVV10, from cells of slightly less and more volume with the shape and atoms relaxed, at 0 K", "program": "dft", "known_error": "In our tests of r²SCAN on three strongly magnetic metals, the net moment's fall with pressure was within 12% of the measured one in two of them, but three times too small in YFe₂, and in 29 crystals whose d ln m/d ln V was 1 or more, another meta-GGA found no magnetic order in half, and typically differed by a factor of two in the rest."}, "notes": ["The values leave out spin–orbit coupling.", "The remaining notes are on the crystal's structure and ground state.", "r²SCAN+rVV10 can give a metal moments that are too large, or that the real one lacks, and can choose the wrong order."], "values": {"log_moment_slope_with_log_volume": 0.6, "hydrostatic_bulk_modulus_GPa": 67.4}, "structure": {"cell": {"a": 8.287, "c": 4.194}, "sites": [["Y", "3f", 0.4066, 0, 0], ["Y", "3g", 0.7531, 0, 0.5], ["Au", "1a", 0, 0, 0], ["Sb", "2d", "1/3", "2/3", 0.5]], "relaxed_in": "r²SCAN+rVV10", "starting_structure": "a calculated one from the Alexandria database"}, "ground_state": {"method": "r²SCAN+rVV10", "program": "dft", "energy_above_hull_meV_per_atom": 7, "magnetic_order": "ferromagnetic"}, "notes_on_the_results": {"notes": ["With 2% less and more volume (steps of 0.02 in ln V), and the shape and atoms relaxed, in the same magnetic order, the pressure changes by +1.40 and −1.30 GPa, which is a bulk modulus of 67.4 GPa. Each 1% of volume changes a by 0.28% and c by 0.43%.", "The integral of the spin density's size, which is 0.61 μB per atom, changes by −1.27% when squeezed and by +1.12% when stretched, so d ln m/d ln V is 0.60. The net moment changes by −0.060 and +0.052 μB per formula unit."]}, "run_times": {"this_property": ["r²SCAN+rVV10 relaxation in a fixed cell, 5 runs (9 atoms, 432 k-points, spin-polarised): from 24 s (3 steps) to 1.7 min (2 steps) on 16 vCPUs, summing to 4.6 min."]}}